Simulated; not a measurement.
{"formula": "Ag2BiO3", "space_group": "Pnn2", "property": "infrared spectrum", "method": {"name": "r²SCAN, from the harmonic vibrations at Γ and the Born charges", "program": "dft", "known_error": "In our tests of r²SCAN on 200 measured infrared and Raman lines of 41 crystals, half of the frequencies were within 1.6% and nine in ten within 7%, soft ones worst, but no intensity was compared with a measurement."}, "notes": ["By symmetry, the optical modes are 17A2, seen in Raman spectra alone; and 16A1 + 18B1 + 18B2, seen in both Raman and infrared spectra.", "Only a few kinds of bond are examined in naming a mode's motion, so it may also stretch others.", "The lines are at their harmonic, transverse frequencies. Stability away from Γ wasn't calculated. Intensities are areas, averaged over directions and for a mole of the formula as it's written. A relative one has the largest as 100, and is null where symmetry forbids the line. Brackets give the direction of the field that is absorbed. Only the main shares of the kinetic energy are given.", "r²SCAN can greatly overstate the polar distortion of a salt of Pb or Bi, and the frequencies and the static permittivity may then be well off.", "The values leave out spin–orbit coupling.", "The remaining notes are on the crystal's structure and ground state.", "r²SCAN puts Cu's and Ag's filled d levels too high, so such a compound's gap is typically 0.8 to 1.5 eV too narrow, and can close."], "structure": {"cell": {"a": 6.041, "b": 6.302, "c": 9.595}, "sites": [["Ag", "4c", 0.0278, 0.2532, 0], ["Ag", "4c", 0.2467, 0.0011, 0.2569], ["Bi", "2a", 0, 0, 0.6459], ["Bi", "2b", 0, 0.5, 0.3554], ["O", "4c", 0.1085, 0.7139, 0.5075], ["O", "4c", 0.1738, 0.6844, 0.1968], ["O", "4c", 0.1969, 0.8214, 0.8186]], "relaxed_in": "r²SCAN", "starting_structure": "a measured one from the Crystallography Open Database"}, "values": {"infrared_active_lines": 52, "strongest_line_cm-1": 269, "its_intensity_km_per_mol": 1062, "total_intensity_km_per_mol": 4028, "highest_polar_longitudinal_frequency_cm-1": 516, "lines": [{"frequency_cm-1": 21, "symmetry": "B2 (∥ b)", "relative_intensity": 0, "raman_active": true, "kinetic_energy": "Ag 74%, Bi 20%"}, {"frequency_cm-1": 29, "symmetry": "B1 (∥ a)", "relative_intensity": 0, "raman_active": true, "kinetic_energy": "Ag 85%"}, {"frequency_cm-1": 41, "symmetry": "A1 (∥ c)", "relative_intensity": 0, "raman_active": true, "kinetic_energy": "Ag 89%"}, {"frequency_cm-1": 41, "symmetry": "B1 (∥ a)", "relative_intensity": 0, "raman_active": true, "kinetic_energy": "Ag 83%"}, {"frequency_cm-1": 43, "symmetry": "B2 (∥ b)", "relative_intensity": 0, "raman_active": true, "kinetic_energy": "Ag 67%, O 23%"}, {"frequency_cm-1": 45, "symmetry": "A2", "relative_intensity": null, "raman_active": true, "kinetic_energy": "Ag 97%"}, {"frequency_cm-1": 46, "symmetry": "B2 (∥ b)", "relative_intensity": 0, "raman_active": true, "kinetic_energy": "Ag 83%"}, {"frequency_cm-1": 51, "symmetry": "B1 (∥ a)", "relative_intensity": 0, "raman_active": true, "kinetic_energy": "Bi 42%, O 36%, Ag 22%"}, {"frequency_cm-1": 58, "symmetry": "B2 (∥ b)", "relative_intensity": 0, "raman_active": true, "kinetic_energy": "Ag 88%"}, {"frequency_cm-1": 59, "symmetry": "B1 (∥ a)", "relative_intensity": 0, "raman_active": true, "kinetic_energy": "Ag 58%, Bi 31%"}, {"frequency_cm-1": 60, "symmetry": "A2", "relative_intensity": null, "raman_active": true, "kinetic_energy": "Ag 97%"}, {"frequency_cm-1": 63, "symmetry": "B1 (∥ a)", "relative_intensity": 0, "raman_active": true, "kinetic_energy": "Ag 82%, Bi 16%"}, {"frequency_cm-1": 66, "symmetry": "A1 (∥ c)", "relative_intensity": 0, "raman_active": true, "kinetic_energy": "Ag 81%, Bi 16%"}, {"frequency_cm-1": 69, "symmetry": "B2 (∥ b)", "relative_intensity": 0, "raman_active": true, "kinetic_energy": "Ag 75%, Bi 23%"}, {"frequency_cm-1": 69, "symmetry": "A2", "relative_intensity": null, "raman_active": true, "kinetic_energy": "Ag 66%, Bi 28%"}, {"frequency_cm-1": 79, "symmetry": "B1 (∥ a)", "relative_intensity": 0, "raman_active": true, "kinetic_energy": "Ag 92%"}, {"frequency_cm-1": 80, "symmetry": "A2", "relative_intensity": null, "raman_active": true, "kinetic_energy": "Ag 83%"}, {"frequency_cm-1": 81, "symmetry": "A1 (∥ c)", "relative_intensity": 0, "raman_active": true, "kinetic_energy": "Ag 75%, Bi 16%"}, {"frequency_cm-1": 81, "symmetry": "B2 (∥ b)", "relative_intensity": 0, "raman_active": true, "kinetic_energy": "Bi 55%, Ag 36%"}, {"frequency_cm-1": 90, "symmetry": "A1 (∥ c)", "relative_intensity": 0, "raman_active": true, "kinetic_energy": "Ag 88%"}, {"frequency_cm-1": 96, "symmetry": "A2", "relative_intensity": null, "raman_active": true, "kinetic_energy": "Ag 97%"}, {"frequency_cm-1": 99, "symmetry": "A1 (∥ c)", "relative_intensity": 0, "raman_active": true, "kinetic_energy": "Ag 91%"}, {"frequency_cm-1": 99, "symmetry": "B1 (∥ a)", "relative_intensity": 0, "raman_active": true, "kinetic_energy": "Bi 49%, O 42%"}, {"frequency_cm-1": 104, "symmetry": "B2 (∥ b)", "relative_intensity": 0, "raman_active": true, "kinetic_energy": "Bi 61%, O 20%, Ag 19%"}, {"frequency_cm-1": 109, "symmetry": "A2", "relative_intensity": null, "raman_active": true, "kinetic_energy": "Bi 78%"}, {"frequency_cm-1": 117, "symmetry": "B2 (∥ b)", "relative_intensity": 8, "raman_active": true, "kinetic_energy": "O 41%, Bi 41%, Ag 18%"}, {"frequency_cm-1": 122, "symmetry": "B1 (∥ a)", "relative_intensity": 1, "raman_active": true, "kinetic_energy": "Bi 44%, Ag 44%"}, {"frequency_cm-1": 125, "symmetry": "A1 (∥ c)", "relative_intensity": 9, "raman_active": true, "kinetic_energy": "Ag 61%, O 22%, Bi 17%"}, {"frequency_cm-1": 128, "symmetry": "A2", "relative_intensity": null, "raman_active": true, "kinetic_energy": "Bi 56%, Ag 32%"}, {"frequency_cm-1": 132, "symmetry": "A2", "relative_intensity": null, "raman_active": true, "kinetic_energy": "Ag 86%"}, {"frequency_cm-1": 138, "symmetry": "A1 (∥ c)", "relative_intensity": 6, "raman_active": true, "kinetic_energy": "Bi 47%, Ag 41%"}, {"frequency_cm-1": 157, "symmetry": "B1 (∥ a)", "relative_intensity": 5, "raman_active": true, "kinetic_energy": "Bi 76%, Ag 18%"}, {"frequency_cm-1": 173, "symmetry": "B2 (∥ b)", "relative_intensity": 1, "raman_active": true, "kinetic_energy": "Bi 68%, Ag 26%"}, {"frequency_cm-1": 185, "symmetry": "B2 (∥ b)", "relative_intensity": 0, "raman_active": true, "kinetic_energy": "Bi 43%, Ag 43%"}, {"frequency_cm-1": 190, "symmetry": "A1 (∥ c)", "relative_intensity": 6, "raman_active": true, "kinetic_energy": "O 73%, Bi 25%"}, {"frequency_cm-1": 193, "symmetry": "B1 (∥ a)", "relative_intensity": 2, "raman_active": true, "kinetic_energy": "Bi 56%, Ag 35%"}, {"frequency_cm-1": 194, "symmetry": "A2", "relative_intensity": null, "raman_active": true, "kinetic_energy": "O 80%, Bi 16%"}, {"frequency_cm-1": 261, "symmetry": "B2 (∥ b)", "relative_intensity": 24, "raman_active": true, "kinetic_energy": "O 93%", "motion": "stretches Bi–O"}, {"frequency_cm-1": 269, "symmetry": "B1 (∥ a)", "relative_intensity": 100, "raman_active": true, "kinetic_energy": "O 87%", "motion": "stretches Bi–O"}, {"frequency_cm-1": 283, "symmetry": "B1 (∥ a)", "relative_intensity": 3, "raman_active": true, "kinetic_energy": "O 96%", "motion": "stretches Bi–O"}, {"frequency_cm-1": 286, "symmetry": "A2", "relative_intensity": null, "raman_active": true, "kinetic_energy": "O 94%", "motion": "stretches Ag–O and Bi–O"}, {"frequency_cm-1": 304, "symmetry": "A1 (∥ c)", "relative_intensity": 68, "raman_active": true, "kinetic_energy": "O 90%", "motion": "stretches Bi–O"}, {"frequency_cm-1": 307, "symmetry": "B2 (∥ b)", "relative_intensity": 0, "raman_active": true, "kinetic_energy": "O 92%", "motion": "stretches Bi–O"}, {"frequency_cm-1": 310, "symmetry": "B1 (∥ a)", "relative_intensity": 3, "raman_active": true, "kinetic_energy": "O 97%", "motion": "stretches Ag–O"}, {"frequency_cm-1": 312, "symmetry": "A1 (∥ c)", "relative_intensity": 8, "raman_active": true, "kinetic_energy": "O 92%", "motion": "stretches Ag–O and Bi–O"}, {"frequency_cm-1": 328, "symmetry": "B2 (∥ b)", "relative_intensity": 3, "raman_active": true, "kinetic_energy": "O 96%", "motion": "stretches Ag–O"}, {"frequency_cm-1": 335, "symmetry": "A2", "relative_intensity": null, "raman_active": true, "kinetic_energy": "O 97%", "motion": "stretches Ag–O and Bi–O"}, {"frequency_cm-1": 346, "symmetry": "A1 (∥ c)", "relative_intensity": 0, "raman_active": true, "kinetic_energy": "O 100%", "motion": "stretches Ag–O"}, {"frequency_cm-1": 346, "symmetry": "B2 (∥ b)", "relative_intensity": 11, "raman_active": true, "kinetic_energy": "O 97%", "motion": "stretches Ag–O and Bi–O"}, {"frequency_cm-1": 360, "symmetry": "B2 (∥ b)", "relative_intensity": 3, "raman_active": true, "kinetic_energy": "O 95%", "motion": "stretches Ag–O and Bi–O"}, {"frequency_cm-1": 362, "symmetry": "A2", "relative_intensity": null, "raman_active": true, "kinetic_energy": "O 96%", "motion": "stretches Ag–O and Bi–O"}, {"frequency_cm-1": 377, "symmetry": "B1 (∥ a)", "relative_intensity": 0, "raman_active": true, "kinetic_energy": "O 97%", "motion": "stretches Bi–O and Ag–O"}, {"frequency_cm-1": 388, "symmetry": "A1 (∥ c)", "relative_intensity": 0, "raman_active": true, "kinetic_energy": "O 98%", "motion": "stretches Ag–O and Bi–O"}, {"frequency_cm-1": 389, "symmetry": "B1 (∥ a)", "relative_intensity": 6, "raman_active": true, "kinetic_energy": "O 94%", "motion": "stretches Ag–O"}, {"frequency_cm-1": 407, "symmetry": "A1 (∥ c)", "relative_intensity": 11, "raman_active": true, "kinetic_energy": "O 98%", "motion": "stretches Bi–O"}, {"frequency_cm-1": 418, "symmetry": "A2", "relative_intensity": null, "raman_active": true, "kinetic_energy": "O 98%", "motion": "stretches Ag–O and Bi–O"}, {"frequency_cm-1": 430, "symmetry": "A2", "relative_intensity": null, "raman_active": true, "kinetic_energy": "O 95%", "motion": "stretches Bi–O"}, {"frequency_cm-1": 440, "symmetry": "B2 (∥ b)", "relative_intensity": 45, "raman_active": true, "kinetic_energy": "O 87%", "motion": "stretches Ag–O"}, {"frequency_cm-1": 442, "symmetry": "B1 (∥ a)", "relative_intensity": 0, "raman_active": true, "kinetic_energy": "O 89%", "motion": "stretches Ag–O and Bi–O"}, {"frequency_cm-1": 449, "symmetry": "A1 (∥ c)", "relative_intensity": 0, "raman_active": true, "kinetic_energy": "O 88%", "motion": "stretches Ag–O"}, {"frequency_cm-1": 450, "symmetry": "A2", "relative_intensity": null, "raman_active": true, "kinetic_energy": "O 89%", "motion": "stretches Ag–O"}, {"frequency_cm-1": 458, "symmetry": "B1 (∥ a)", "relative_intensity": 0, "raman_active": true, "kinetic_energy": "O 96%", "motion": "stretches Bi–O"}, {"frequency_cm-1": 461, "symmetry": "B2 (∥ b)", "relative_intensity": 26, "raman_active": true, "kinetic_energy": "O 97%", "motion": "stretches Bi–O"}, {"frequency_cm-1": 469, "symmetry": "B1 (∥ a)", "relative_intensity": 10, "raman_active": true, "kinetic_energy": "O 97%", "motion": "stretches Bi–O"}, {"frequency_cm-1": 486, "symmetry": "A1 (∥ c)", "relative_intensity": 0, "raman_active": true, "kinetic_energy": "O 100%", "motion": "stretches Bi–O"}, {"frequency_cm-1": 487, "symmetry": "B2 (∥ b)", "relative_intensity": 4, "raman_active": true, "kinetic_energy": "O 97%", "motion": "stretches Bi–O"}, {"frequency_cm-1": 487, "symmetry": "A2", "relative_intensity": null, "raman_active": true, "kinetic_energy": "O 100%", "motion": "stretches Bi–O and Ag–O"}, {"frequency_cm-1": 494, "symmetry": "A1 (∥ c)", "relative_intensity": 9, "raman_active": true, "kinetic_energy": "O 98%", "motion": "stretches Bi–O"}, {"frequency_cm-1": 511, "symmetry": "A2", "relative_intensity": null, "raman_active": true, "kinetic_energy": "O 96%", "motion": "stretches Bi–O"}]}, "ground_state": {"method": "r²SCAN", "program": "dft", "energy_above_hull_meV_per_atom": 0, "magnetic_order": "none"}, "notes_on_the_results": {"notes": ["The Born charges, as means over directions and each element's atoms, are 1.14 for Ag, 4.91 for Bi and −2.40 for O. A line's dipole needn't follow from the mean Born charges, since their principal values run from 0.51 to 1.67 for Ag and from −3.84 to −1.48 for O."]}, "run_times": {"this_property": ["r²SCAN DFPT Γ-point phonons, permittivity and Born charges with their ground state (24 atoms, 72 k-points, further k-points of its own for the field's response): 3.7 min on 16 vCPUs (AMD EPYC)."]}}